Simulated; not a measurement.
{"material": "Pt₃Sn(111) on ReO₃(110) (rhenium trioxide structure)", "family": "metal films on metallic oxides", "design": {"metal": "Pt3Sn(111)", "substrate": "ReO3(110)"}, "interface": "Pt₃Sn(111) on ReO₃(110) (rhenium trioxide structure)", "metal_structure": "L1₂", "model": "A clean film on a clean face, at 0 K. It is strained to a common cell with at least six of its atoms to a layer, and never to a smaller one or a multiple of that, even where the two lattices match, so it usually meets the face at many different sites. The work of adhesion is the work to part them, or twice the metal's surface energy if that is less. The contact angle follows from it by the Young–Dupré equation.", "method": "r²SCAN+rVV10 with PAW at 450 eV, in the DFT code. The learned potential PET-MAD searched for the face's reconstruction and the film's placing, and DFT relaxed the lowest that it found, with the ceramic's lower half held and the film's outer layers rigid. There is no dipole correction. The ceramic's surface energy is that of the lowest reconstruction that PET-MAD found in short searches of the face's smallest cell and of larger ones, by r²SCAN+rVV10, with its own PAW datasets and a smooth cutoff centred on 540 eV. It was relaxed on the slab's top, and the underside's share was taken off, so that the value is for a slab with it on both faces. A longer search might lower it. Each material's crystal, the ceramic's surface energy, the metal's and an insulator's band edges were calculated once beforehand, and aren't among this design's timed runs. The crystals and edges are from the DFT code, and a surface energy whose method isn't given above is from the DFT code.", "check_against_measurements": {"summary": "No measurement of wetting was found for these crystals, so the values are unchecked. On insulating oxides and halides, the same method's changes were 0.73 J/m² off, against 0.84 for predicting none.", "properties": {}}, "known_limit": "There is no Hubbard U, and no spin unless the metal is a magnet, so the oxide's metal ions at the cut face may be poorly described.", "warnings": ["This face is polar, so half of its outermost plane was moved to the slab's other side. A real one may be compensated otherwise.", "The film is perfectly ordered, and none of its elements is let gather at a face. Its contact angle is only formal."], "caution": "Some of these results are doubtful; see the notes after them.", "work_of_adhesion_J_per_m2": null, "work_to_part_J_per_m2": null, "work_to_part_before_sides_relax_J_per_m2": null, "work_to_part_by_PET_MAD_J_per_m2": null, "given_back_as_sides_relax_J_per_m2": null, "contact_angle_degrees": null, "metal_surface_energy_J_per_m2": 1.71, "ceramic_surface_energy_mean_of_both_faces_J_per_m2": 0.85, "first_layer_above_highest_ceramic_atom_angstrom": 1.97, "first_layer_to_nearest_ceramic_atom": {"Pt–O": {"least_angstrom": 2.06, "mean_angstrom": 2.68, "film_atoms": 12, "film_atoms_near_the_least": 6, "near_means_within_angstrom": 0.35}, "Pt–Re": {"least_angstrom": 3.8, "mean_angstrom": 4.21, "film_atoms": 12, "film_atoms_near_the_least": 6, "near_means_within_angstrom": 0.35}, "Sn–O": {"least_angstrom": 3.25, "mean_angstrom": 3.43, "film_atoms": 4, "film_atoms_near_the_least": 2, "near_means_within_angstrom": 0.35}, "Sn–Re": {"least_angstrom": 4.56, "mean_angstrom": 4.67, "film_atoms": 4, "film_atoms_near_the_least": 4, "near_means_within_angstrom": 0.35}}, "in_the_top_angstrom_of_a_cell_of_the_bare_face": "1 O, for the reconstruction under the film", "area_angstrom2": 118.7, "film_principal_strains": [0.0772, -0.0106], "angle_as_laid_between_film_shortest_in_plane_bond_and_face_shortest_repeat_degrees": 0.0, "k_mesh": [3, 2, 1], "crystals": ["ReO₃ is indexed in Pm-3m, with a = 3.740 Å, as DFT relaxed it. It started from the Crystallography Open Database's entry 1010031, which PET-MAD relaxed first.", "Pt₃Sn is indexed in Pm-3m, with a = 4.010 Å, as DFT relaxed it. It started from the Crystallography Open Database's entry 1523555, which PET-MAD relaxed first."], "structure_relaxed_by_PET_MAD": {"cell_angstrom": [[-10.579, 0.0, 0.0], [0.0, -11.221, 0.0], [0.0, 0.0, 31.084]], "elements": ["O", "O", "O", "O", "O", "O", "Re", "Re", "Re", "Re", "Re", "Re", "O", "O", "O", "O", "O", "O", "O", "O", "O", "O", "O", "O", "O", "O", "O", "O", "O", "O", "Re", "Re", "Re", "Re", "Re", "Re", "O", "O", "O", "O", "O", "O", "O", "O", "O", "O", "O", "O", "O", "O", "O", "O", "O", "O", "Re", "Re", "Re", "Re", "Re", "Re", "O", "O", "O", "O", "O", "O", "O", "O", "O", "O", "O", "O", "O", "O", "O", "O", "O", "O", "Re", "Re", "Re", "Re", "Re", "Re", "O", "O", "O", "O", "O", "O", "O", "O", "O", "O", "O", "O", "Pt", "Pt", "Pt", "Pt", "Pt", "Pt", "Pt", "Pt", "Pt", "Pt", "Pt", "Pt", "Sn", "Sn", "Sn", "Sn", "Pt", "Pt", "Pt", "Pt", "Pt", "Pt", "Pt", "Pt", "Pt", "Pt", "Pt", "Pt", "Sn", "Sn", "Sn", "Sn", "Pt", "Pt", "Pt", "Pt", "Pt", "Pt", "Pt", "Pt", "Pt", "Pt", "Pt", "Pt", "Sn", "Sn", "Sn", "Sn", "Pt", "Pt", "Pt", "Pt", "Pt", "Pt", "Pt", "Pt", "Pt", "Pt", "Pt", "Pt", "Sn", "Sn", "Sn", "Sn"], "positions_angstrom": [[-5.312, -7.48, 5.5], [-0.023, -7.48, 5.5], [-5.312, -3.739, 5.5], [-0.023, -3.739, 5.5], [-5.312, -11.22, 5.5], [-0.023, -11.22, 5.5], [-10.569, -7.484, 7.196], [-5.28, -7.484, 7.196], [-10.569, -3.743, 7.196], [-5.28, -3.743, 7.196], [-10.569, -0.003, 7.196], [-5.28, -0.003, 7.196], [-10.569, -5.611, 7.261], [-5.279, -5.611, 7.261], [-10.569, -1.871, 7.261], [-5.279, -1.871, 7.261], [-10.569, -9.351, 7.261], [-5.279, -9.351, 7.261], [-3.839, -7.48, 8.269], [-9.129, -7.48, 8.269], [-3.839, -3.74, 8.269], [-9.129, -3.74, 8.269], [-3.839, -11.221, 8.269], [-9.129, -11.221, 8.269], [-1.383, -7.48, 8.324], [-6.673, -7.48, 8.324], [-1.383, -3.74, 8.324], [-6.673, -3.74, 8.324], [-1.383, -11.221, 8.324], [-6.673, -11.221, 8.324], [-2.642, -7.48, 9.772], [-7.932, -7.48, 9.772], [-2.642, -3.74, 9.772], [-7.932, -3.74, 9.772], [-2.642, -11.221, 9.772], [-7.932, -11.221, 9.772], [-2.646, -5.61, 9.753], [-7.936, -5.61, 9.753], [-2.646, -1.87, 9.753], [-7.936, -1.87, 9.753], [-2.646, -9.35, 9.753], [-7.936, -9.35, 9.753], [-1.322, -7.481, 11.059], [-6.612, -7.481, 11.059], [-1.322, -3.74, 11.059], [-6.612, -3.74, 11.059], [-1.322, 0.0, 11.059], [-6.612, 0.0, 11.059], [-3.967, -7.481, 11.059], [-9.257, -7.481, 11.059], [-3.967, -3.74, 11.059], [-9.257, -3.74, 11.059], [-3.967, 0.0, 11.059], [-9.257, 0.0, 11.059], [-0.008, -7.482, 12.348], [-5.299, -7.483, 12.348], [-0.002, -3.738, 12.358], [-5.29, -3.737, 12.359], [0.0, -0.006, 12.359], [-5.292, -0.006, 12.358], [-10.575, -5.609, 12.403], [-5.286, -5.609, 12.405], [-10.581, -1.873, 12.382], [-5.293, -1.872, 12.382], [-10.574, -9.357, 12.404], [-5.283, -9.357, 12.402], [-4.14, -7.484, 13.891], [-9.426, -7.485, 13.888], [-4.059, -3.707, 13.851], [-9.354, -3.707, 13.85], [-4.069, -11.266, 13.854], [-9.355, -11.261, 13.858], [-1.324, -7.483, 13.742], [-6.616, -7.492, 13.74], [-1.279, -3.722, 13.807], [-6.564, -3.716, 13.808], [-1.28, -11.251, 13.802], [-6.573, -11.243, 13.804], [-2.671, -7.483, 14.921], [-7.96, -7.482, 14.924], [-2.648, -3.748, 14.971], [-7.94, -3.747, 14.963], [-2.65, -11.219, 14.963], [-7.938, -11.218, 14.971], [-2.668, -5.618, 14.906], [-7.95, -5.618, 14.9], [-2.641, -1.875, 15.061], [-7.932, -1.871, 15.058], [-2.667, -9.35, 14.9], [-7.961, -9.35, 14.914], [-2.619, -7.482, 16.682], [-7.915, -7.482, 16.685], [-2.598, -3.856, 16.744], [-7.918, -3.851, 16.729], [-2.6, 0.102, 16.729], [-7.877, 0.098, 16.744], [-18.44, -1.802, 18.972], [-12.969, -10.428, 18.781], [-18.193, -7.479, 18.76], [-13.409, -4.764, 18.73], [-18.238, -4.562, 18.773], [-13.136, -1.972, 18.973], [-18.69, -10.227, 18.732], [-12.893, -7.51, 18.758], [-15.783, -3.106, 18.931], [-10.495, -0.635, 18.931], [-15.629, -8.888, 18.973], [-10.331, -6.075, 18.98], [-10.502, -3.342, 18.718], [-15.782, -0.405, 18.721], [-10.54, -8.94, 18.702], [-15.833, -6.044, 18.699], [-11.456, -1.885, 21.123], [-16.822, -10.323, 20.996], [-11.462, -7.488, 21.056], [-16.716, -4.702, 21.036], [-11.544, -4.661, 20.996], [-16.757, -1.88, 21.124], [-11.432, -10.284, 21.04], [-16.757, -7.499, 21.057], [-8.899, -3.335, 21.05], [-14.184, -0.437, 21.053], [-8.832, -8.854, 20.986], [-14.12, -6.131, 20.988], [-14.081, -3.333, 21.059], [-8.789, -0.424, 21.059], [-13.934, -8.913, 20.983], [-8.64, -6.068, 20.986], [-9.781, -4.69, 23.269], [-15.071, -1.884, 23.269], [-9.781, -10.3, 23.269], [-15.071, -7.495, 23.269], [-9.781, -1.884, 23.269], [-15.071, -10.3, 23.269], [-9.781, -7.495, 23.269], [-15.071, -4.69, 23.269], [-12.426, -3.287, 23.269], [-17.716, -0.482, 23.269], [-12.426, -8.898, 23.269], [-17.716, -6.092, 23.269], [-17.716, -3.287, 23.269], [-12.426, -0.482, 23.269], [-17.716, -8.897, 23.269], [-12.426, -6.092, 23.269], [-18.597, -1.884, 25.584], [-13.308, -10.3, 25.584], [-18.597, -7.495, 25.584], [-13.308, -4.69, 25.584], [-18.597, -4.69, 25.584], [-13.308, -1.884, 25.584], [-18.597, -10.3, 25.584], [-13.308, -7.495, 25.584], [-15.952, -3.287, 25.584], [-10.663, -0.482, 25.584], [-15.952, -8.898, 25.584], [-10.663, -6.092, 25.584], [-10.663, -3.287, 25.584], [-15.952, -0.482, 25.584], [-10.663, -8.897, 25.584], [-15.952, -6.092, 25.584]]}, "structure_relaxed_by_DFT": {"cell_angstrom": [[-10.579, 0.0, 0.0], [0.0, -11.221, 0.0], [0.0, 0.0, 31.084]], "elements": ["O", "O", "O", "O", "O", "O", "Re", "Re", "Re", "Re", "Re", "Re", "O", "O", "O", "O", "O", "O", "O", "O", "O", "O", "O", "O", "O", "O", "O", "O", "O", "O", "Re", "Re", "Re", "Re", "Re", "Re", "O", "O", "O", "O", "O", "O", "O", "O", "O", "O", "O", "O", "O", "O", "O", "O", "O", "O", "Re", "Re", "Re", "Re", "Re", "Re", "O", "O", "O", "O", "O", "O", "O", "O", "O", "O", "O", "O", "O", "O", "O", "O", "O", "O", "Re", "Re", "Re", "Re", "Re", "Re", "O", "O", "O", "O", "O", "O", "O", "O", "O", "O", "O", "O", "Pt", "Pt", "Pt", "Pt", "Pt", "Pt", "Pt", "Pt", "Pt", "Pt", "Pt", "Pt", "Sn", "Sn", "Sn", "Sn", "Pt", "Pt", "Pt", "Pt", "Pt", "Pt", "Pt", "Pt", "Pt", "Pt", "Pt", "Pt", "Sn", "Sn", "Sn", "Sn", "Pt", "Pt", "Pt", "Pt", "Pt", "Pt", "Pt", "Pt", "Pt", "Pt", "Pt", "Pt", "Sn", "Sn", "Sn", "Sn", "Pt", "Pt", "Pt", "Pt", "Pt", "Pt", "Pt", "Pt", "Pt", "Pt", "Pt", "Pt", "Sn", "Sn", "Sn", "Sn"], "positions_angstrom": [[-5.312, -7.48, 5.5], [-0.023, -7.48, 5.5], [-5.312, -3.739, 5.5], [-0.023, -3.739, 5.5], [-5.312, -11.22, 5.5], [-0.023, -11.22, 5.5], [-10.569, -7.484, 7.196], [-5.28, -7.484, 7.196], [-10.569, -3.743, 7.196], [-5.28, -3.743, 7.196], [-10.569, -0.003, 7.196], [-5.28, -0.003, 7.196], [-10.569, -5.611, 7.261], [-5.279, -5.611, 7.261], [-10.569, -1.871, 7.261], [-5.279, -1.871, 7.261], [-10.569, -9.351, 7.261], [-5.279, -9.351, 7.261], [-3.839, -7.48, 8.269], [-9.129, -7.48, 8.269], [-3.839, -3.74, 8.269], [-9.129, -3.74, 8.269], [-3.839, -11.221, 8.269], [-9.129, -11.221, 8.269], [-1.383, -7.48, 8.324], [-6.673, -7.48, 8.324], [-1.383, -3.74, 8.324], [-6.673, -3.74, 8.324], [-1.383, -11.221, 8.324], [-6.673, -11.221, 8.324], [-2.642, -7.48, 9.772], [-7.932, -7.48, 9.772], [-2.642, -3.74, 9.772], [-7.932, -3.74, 9.772], [-2.642, -11.221, 9.772], [-7.932, -11.221, 9.772], [-2.646, -5.61, 9.753], [-7.936, -5.61, 9.753], [-2.646, -1.87, 9.753], [-7.936, -1.87, 9.753], [-2.646, -9.35, 9.753], [-7.936, -9.35, 9.753], [-1.322, -7.481, 11.059], [-6.612, -7.481, 11.059], [-1.322, -3.74, 11.059], [-6.612, -3.74, 11.059], [-1.322, 0.0, 11.059], [-6.612, 0.0, 11.059], [-3.967, -7.481, 11.059], [-9.257, -7.481, 11.059], [-3.967, -3.74, 11.059], [-9.257, -3.74, 11.059], [-3.967, 0.0, 11.059], [-9.257, 0.0, 11.059], [-0.0, -7.476, 12.344], [-5.29, -7.486, 12.344], [-0.004, -3.736, 12.359], [-5.281, -3.736, 12.365], [0.01, -0.005, 12.364], [-5.293, -0.006, 12.358], [-10.56, -5.604, 12.382], [-5.31, -5.607, 12.404], [-10.575, -1.871, 12.366], [-5.286, -1.871, 12.366], [-10.6, -9.355, 12.405], [-5.27, -9.359, 12.383], [-4.032, -7.448, 13.793], [-9.322, -7.512, 13.793], [-3.995, -3.714, 13.816], [-9.318, -3.691, 13.816], [-4.023, -11.274, 13.81], [-9.277, -11.249, 13.807], [-1.26, -7.398, 13.791], [-6.551, -7.562, 13.79], [-1.289, -3.725, 13.816], [-6.55, -3.66, 13.814], [-1.255, -11.304, 13.819], [-6.573, -11.239, 13.819], [-2.646, -7.481, 14.91], [-7.936, -7.482, 14.911], [-2.634, -3.735, 14.996], [-7.936, -3.749, 14.943], [-2.645, -11.213, 14.942], [-7.922, -11.228, 14.995], [-2.671, -5.619, 15.025], [-7.889, -5.621, 14.767], [-2.649, -1.856, 15.149], [-7.94, -1.886, 15.148], [-2.6, -9.342, 14.758], [-7.959, -9.345, 15.02], [-2.688, -7.638, 16.666], [-7.983, -7.334, 16.668], [-2.492, -3.826, 16.779], [-8.025, -4.006, 16.687], [-2.732, 0.268, 16.685], [-7.778, 0.086, 16.776], [-18.437, -1.794, 18.878], [-12.959, -10.423, 18.696], [-18.366, -7.467, 18.712], [-13.318, -4.757, 18.657], [-18.223, -4.562, 18.69], [-13.126, -1.976, 18.876], [-18.587, -10.232, 18.663], [-13.062, -7.519, 18.71], [-15.758, -3.17, 18.817], [-10.473, -0.562, 18.814], [-15.734, -8.912, 18.857], [-10.452, -6.044, 18.857], [-10.463, -3.283, 18.706], [-15.757, -0.457, 18.71], [-10.534, -8.899, 18.673], [-15.828, -6.074, 18.668], [-11.423, -1.879, 21.007], [-16.817, -10.313, 20.939], [-11.479, -7.488, 20.969], [-16.74, -4.7, 20.954], [-11.54, -4.661, 20.938], [-16.723, -1.874, 21.008], [-11.457, -10.276, 20.955], [-16.772, -7.488, 20.97], [-8.81, -3.361, 20.948], [-14.096, -0.414, 20.95], [-8.814, -8.891, 20.886], [-14.107, -6.096, 20.884], [-14.1, -3.313, 20.977], [-8.812, -0.45, 20.979], [-14.03, -8.895, 20.915], [-8.741, -6.091, 20.911], [-9.768, -4.684, 23.167], [-15.058, -1.879, 23.167], [-9.768, -10.294, 23.167], [-15.058, -7.489, 23.167], [-9.768, -1.879, 23.167], [-15.058, -10.294, 23.167], [-9.768, -7.489, 23.167], [-15.058, -4.684, 23.167], [-12.413, -3.281, 23.167], [-17.703, -0.476, 23.167], [-12.413, -8.892, 23.167], [-17.703, -6.086, 23.167], [-17.703, -3.281, 23.167], [-12.413, -0.476, 23.167], [-17.703, -8.892, 23.167], [-12.413, -6.086, 23.167], [-18.584, -1.879, 25.482], [-13.294, -10.294, 25.482], [-18.584, -7.489, 25.482], [-13.294, -4.684, 25.482], [-18.584, -4.684, 25.482], [-13.294, -1.879, 25.482], [-18.584, -10.294, 25.482], [-13.294, -7.489, 25.482], [-15.939, -3.281, 25.482], [-10.65, -0.476, 25.482], [-15.939, -8.892, 25.482], [-10.65, -6.086, 25.482], [-10.65, -3.281, 25.482], [-15.939, -0.476, 25.482], [-10.65, -8.892, 25.482], [-15.939, -6.086, 25.482]]}, "notes_on_the_results": {"warnings": ["To fit the cell, the film is strained by over 7% in one direction, far more than a thick film would hold.", "The film wasn't laid on the reconstruction whose surface energy is given, but on a costlier one. On the lower one its height, its structure and any barrier could differ a good deal."], "why_null": "Values of work_of_adhesion_J_per_m2, work_to_part_J_per_m2, work_to_part_before_sides_relax_J_per_m2, work_to_part_by_PET_MAD_J_per_m2, given_back_as_sides_relax_J_per_m2 and contact_angle_degrees that aren't known to be sound are left out."}, "run_times": ["search of a film's placings with PET-MAD (160 atoms): 247 s on 16 vCPUs (AMD EPYC).", "r²SCAN+rVV10 relaxation of a slab, 5 runs (64 to 160 atoms): 35 to 964 s each on 16 vCPUs (AMD EPYC, Intel Xeon)."]}